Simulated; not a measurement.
{"formula": "KSmGeSe4", "space_group": "P2_1", "property": "band gap", "method": {"name": "HSE06, without phonons or spin–orbit coupling", "program": "our DFT code", "known_error": "In our tests on six semiconductors with 4f electrons in the core, HSE06's gap was narrower than the measured one, mostly an edge of absorption, by 0.35 eV on average and by up to 0.6."}, "notes": ["HSE06's band edges were sought on its k-mesh, at points where the ground state's bands lie at or near their edges, and where its own levels pointed to a narrower gap. So a place that symmetry doesn't fix is usually taken from those bands, and is only rough.", "Real 4f levels can lie within the gap, and absorb light below it.", "Coordinates of k are in the reciprocal axes of the conventional cell.", "The remaining notes are on the crystal's structure and ground state.", "Sm is calculated as trivalent, with its 4f electrons held in the core, so their moment and levels are left out. Its PAW file is pslibrary's, regenerated with an added f projector that was set by agreement with VASP.", "Sm's empty 4f level may really lie below the conduction band, and narrow the gap."], "structure": {"cell": {"a": 6.784, "b": 6.999, "c": 8.839, "beta": 107.94}, "sites": [["K", "2a", 0.249, 0, 0.4393], ["Sm", "2a", 0.2693, 0.0051, 0.9466], ["Ge", "2a", 0.2804, 0.472, 0.1801], ["Se", "2a", 0.0696, 0.4095, 0.9189], ["Se", "2a", 0.08, 0.4677, 0.3505], ["Se", "2a", 0.4651, 0.7302, 0.7702], ["Se", "2a", 0.4897, 0.7469, 0.2144]], "relaxed_in": "r²SCAN+rVV10", "starting_structure": "a measured one from the Crystallography Open Database"}, "values": {"band_gap_eV": 2.54, "gap_type": "indirect", "valence_top_at": "Γ", "conduction_bottom_at": "zone-boundary point k = (0.5, 0, 0)", "least_direct_gap_eV": 2.58, "least_direct_gap_at": "near k = (0.04, 0, −0.18)"}, "measured": ["Measured: band gap 2.2 eV."], "ground_state": {"method": "r²SCAN+rVV10", "program": "our DFT code", "energy_above_hull_meV_per_atom": 0, "band_gap_eV": 2.03, "magnetic_order_without_4f_moments": "none"}, "run_times": {"this_property": ["Our DFT code, HSE06 single point with band energies (14 atoms, 24 k-points, bands at 8 k-points): 5.8 min on 16 vCPUs (AMD EPYC)."]}}